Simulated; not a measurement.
{"formula": "Ce6Pd6P17", "space_group": "I-43m", "property": "orbital make-up of the electronic states", "method": {"name": "r²SCAN, with Löwdin's projections of the states", "program": "our DFT code", "known_error": "In our tests on 61 crystals, our DFT code and VASP agreed within 0.05 eV on a centre and 1 point on a share nine times in ten, but another choice of orbitals often changes a share by 10 to 60% of itself, and typically moves a centre by 0.1 eV, or by 0.3 for an early metal's d and 0.7 for a metal's p."}, "notes": ["Our DFT code projects the states on free atoms' orbitals, made orthogonal by Löwdin's method, and our own script averages over energy, so counts and shares are approximate.", "A shell's centre is the mean energy of the middle 80% of its filled states, over all its element's atoms, and its marks are the means around their 10% and 90% points. Its count includes its share of the bonds, so a formally empty shell has one too.", "Energies are from the Fermi level, and states are counted down to −12 eV, or −17 for Ce 5d and P 3p. A shell may have gaps between its marks, so its centre is a mean and needn't be a level. Weight in a distant band can pull a mark far out, and the centre too.", "Densities of states are of both spins, and are converged to about 5%, except beside narrow peaks and in dips. Those at the Fermi level are averaged over about 0.1 eV, so beside a steep edge they take in its tail.", "The rest of the states lies in shells that aren't named, such as most elements' outer s, or in no orbital, as between the atoms. Most metals' empty p shells aren't projected on, so their neighbours' counts and shares take in part of that weight.", "The d shell of Ce is wide enough to take in part of the neighbours' states, so its weight in the filled states and at the Fermi level can be too high.", "These states are calculated without spin–orbit coupling, which would split Ce 4f.", "The remaining notes are on the crystal's structure and ground state.", "r²SCAN leaves the 4f electron of trivalent Ce at the Fermi level, which can make an insulator a metal. A partly filled 4f shell has several states in r²SCAN, and a calculation can end in one that is up to 0.1 eV per atom above the lowest.", "r²SCAN can give a metal moments that are too large, or that the real one lacks, and can choose the wrong order."], "caution": "The crystal's structure or ground state is in some doubt; see the notes after the results.", "structure": {"cell": {"a": 10.404}, "sites": [["Ce", "12e", 0.2846, 0, 0], ["Pd", "12d", 0.25, 0.5, 0], ["P", "2a", 0, 0, 0], ["P", "8c", 0.2178, 0.2178, 0.2178], ["P", "24g", 0.2104, 0.2104, 0.4293]], "relaxed_in": "r²SCAN", "starting_structure": "a measured one from the Crystallography Open Database"}, "values": {"filled_shells": {"Ce 5d": {"electrons_per_atom": 2.0, "centre_eV": -3.41, "lower_mark_eV": -9.4, "upper_mark_eV": -0.8}, "Ce 4f": {"electrons_per_atom": 1.2, "centre_eV": -0.62, "lower_mark_eV": -2.1, "upper_mark_eV": -0.4}, "Pd 4d": {"electrons_per_atom": 9.1, "centre_eV": -4.24, "lower_mark_eV": -6.3, "upper_mark_eV": -2.4}, "P 3p": {"electrons_per_atom": 3.5, "centre_eV": -4.16, "lower_mark_eV": -8.5, "upper_mark_eV": -1.6}}, "states_at_the_fermi_level_per_eV_per_atom": 0.25, "mean_states_per_eV_per_atom_in_ranges_from_the_fermi_level": {"−1.5 to 0 eV": 0.35, "−0.3 to 0 eV": 0.16, "0 to 0.3 eV": 0.29, "0 to 1.5 eV": 1.61}, "shares_at_the_fermi_level_percent": {"Ce 5d": 41, "P 3p": 22, "Ce 4f": 13, "Pd 4d": 13, "the rest": 11}, "states_at_the_fermi_level_per_eV_per_atom_of_its_element": {"Ce 5d": 0.49, "Ce 4f": 0.15, "Pd 4d": 0.15, "P 3p": 0.092}}, "ground_state": {"method": "r²SCAN", "program": "our DFT code", "energy_above_hull_meV_per_atom": 36, "magnetic_order": "ferromagnetic", "kind_of_order_is_decided_in_this_method": false}, "notes_on_the_results": {"notes": ["Within 1.5 eV of the Fermi level the density of states, per eV and atom and averaged over about 0.1 eV, is highest (4.01) at +1.40 eV. Within 1.5 eV of the Fermi level it is lowest (0.12) at −0.20 eV.", "The remaining notes are on the crystal's structure and ground state.", "The magnetic order is undecided, since the lowest states are too close to rank with confidence."]}, "run_times": {"this_property": ["Our DFT code, r²SCAN single point with density of states, with its SCF unconverged (58 atoms, 75 k-points, 320-point k-mesh for the density of states, spin-polarised): 72 min on 16 vCPUs (AMD EPYC).", "Our DFT code, r²SCAN single point with density of states (58 atoms, 75 k-points, 320-point k-mesh for the density of states, spin-polarised): 96 min on 32 vCPUs (Intel Xeon).", "Together these used 71 vCPU-hours."]}}